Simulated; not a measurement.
{"film": "amorphous InGaZnO₄ of low density (4.75 g/cm³)", "defect": "one added H", "method": "Plane-wave PAW DFT in VASP 6.6.1, with the potentials In_d, Ga_d_GW, Zn, O and H, at 450 eV, in a periodic amorphous cell of about 72 metal atoms, made self-consistent at the one k-point (¼, ¼, ¼). Each run begins with a rough one in PBEsol, which in a charged cell gives a BRMIX warning, as it starts from neutral atoms. Every run is a single point at a structure that r²SCAN relaxed in our DFT code, in a cell that a learned potential had quenched. A defect's structure is a minimum from a search about one site. It needn't be the lowest there, nor its charge the stable one. The cell has one defect for about 100 O, and a uniform background cancels any charge. Its O are matched to the perfect film's by the least movement, which also names any vacant site, and a distance from the defect is from the nearest of that site and its H. r²SCAN and LAK are meta-GGAs, and HSE06 is a screened hybrid. A quadrupole coupling, as NMR sees it, is C_Q = eQV_zz/h, where V_zz is the largest principal value in size of the electric field gradient at the nucleus, with the atoms at rest and no spin. η is that tensor's asymmetry, from 0 to 1, and near 1 the sign of C_Q means little. Q is 2.85783 for ²H, −25.58 for ¹⁷O, 772 for ¹¹⁵In, 107 for ⁷¹Ga and 122 for ⁶⁷Zn, in mb (Pyykkö, Mol. Phys. 116, 1328, 2018), the last good to 8%. The cores are frozen, so their polarisation is left out. The atoms described are any H, any hydroxyl's O, the nearest metal to any H on metal and, where electrons are trapped, the nearby metal or pair of metals whose spheres gain most s electrons in r²SCAN. Beside an H, those must also match the metals that hold the electrons in our DFT code. If that leaves no O or no metal, the most changed one is added, which is that within 4 Å whose 1s level the defect moves most, up or down. In, Ga and Zn count as bonded to O within 2.65, 2.35 and 2.5 Å, and to H within 2.45, 2.2 and 2.25, and H to O within 1.3.", "film's_making": "The film is modelled by 8 cubic, periodic and stoichiometric cells of 168 atoms, with no surface and no hydrogen of their own. A learned potential cooled each from a melt, at 10 K/ps from 1,900 to 700 K, in a swollen box that it then released, which left it less dense, with wider voids. r²SCAN relaxed the cells to zero pressure, though a cube keeps a shear stress of about 1 GPa, and aged them: it put a vacancy (neutral, and +2) or a proton at each O, or a hydride beside each metal atom, relaxed, undid that and relaxed again, and kept any form that was over 0.04 eV lower with no O–O or metal–metal bond. A wider search can still find lower ones. A sputtered or ALD film isn't made so, and its structure may differ.", "known_errors": "Against PySCF's r²SCAN with all electrons in 11 small molecules, the gradients at In, Ga and Zn were on average 10 to 12% too small with the usual potentials, and 2 to 4% with semicore ones, which free the next s and p shells. With either they were about 4% too small at O, and 3% too large at H. In four cells of amorphous InGaZnO₄, semicore potentials raised In's by 10%, Ga's by 9% and Zn's by 4%. No value here is corrected for that. In five defects' cells with the usual potentials, a cutoff of 600 eV or four k-points moved an element's in r²SCAN by under 1% on average. No larger cell was tried, and no second code has repeated a film.", "lab_check": "Against seven measured couplings of Zn, Ga and O in crystalline oxides and hydroxides, r²SCAN's median miss was 20%, which misses our bar of 15%, LAK's 20% and HSE06's 18%. r²SCAN's were 20 to 26% too small at three Ga, 43% at the one Zn, and up to 17% too large at three O. With semicore potentials, which we tried afterwards, its median miss was 18%. We found none at In or H, or in a film.", "series": "Quadrupole couplings: added H atoms in amorphous InGaZnO₄ of low density (4.75 g/cm³)", "cell": {"name": "cell 5, site 161", "atoms_with_no_defect": "In24 Ga24 Zn24 O96", "side_Å": 13.77, "film's_density_g/cm³": 4.75}, "charge": "+1", "hydrogen_is": "a hydroxyl", "atoms_within_4_Å_of_the_defect_or_described_below,_by_their_numbers_in_this_cell,_xyz_in_Å": "H 168: 0.00 0.00 0.00; O 162: -0.37 0.63 -0.68; O 110: 0.41 -1.35 0.96; Ga 29: -0.90 -0.19 -2.28; Ga 41: -0.46 2.46 -0.19; Zn 49: -1.36 -2.05 0.78; In 11: 2.21 -1.93 0.25; O 155: -1.82 -0.87 2.26; O 161: -1.08 2.49 1.51; O 93: -2.07 -1.54 -1.89; In 9: 0.12 -0.83 3.10; O 109: 1.21 0.95 2.83; O 102: 1.21 3.11 -0.41; O 96: 0.51 -0.49 -3.37; O 99: 2.76 -1.43 -1.65; O 101: 3.48 -0.28 1.04; O 98: -1.76 3.22 -1.21; O 126: -2.13 0.84 -3.18; Ga 24: 3.01 0.84 2.47", "about_this_form": ["This form is a minimum in r²SCAN, but not in HSE06. Relaxing it in HSE06 in our DFT code led to another structure, with a move of 0.9 Å and a formation energy about 0.1 eV lower. All values here, HSE06's included, are at r²SCAN's structure."], "nuclei": [{"nucleus": "²H of atom 168", "is": "a hydroxyl's H", "neighbours_(and_how_many_O_each_metal_has)": "nearest O at 1.000 and 1.70 Å; its O has Ga at 1.87 Å (4 O), Ga at 1.90 Å (4 O)", "C_Q_MHz": {"r²SCAN": 0.193, "LAK": 0.192, "HSE06": 0.192}, "η": {"r²SCAN": 0.12, "LAK": 0.12, "HSE06": 0.12}}, {"nucleus": "¹⁷O of atom 162", "is": "a hydroxyl's O", "neighbours_(and_how_many_O_each_metal_has)": "Ga at 1.87 Å (4 O), Ga at 1.90 Å (4 O); H at 1.000 Å", "from_the_defect_Å": 1.0, "in_the_perfect_film": "Ga at 1.83 Å (4 O), Ga at 1.87 Å (4 O), Zn at 2.06 Å (4 O)", "moved_from_there_Å": 0.41, "in_the_perfect_film_in_r²SCAN": {"C_Q_MHz": 5.45, "η": 0.45}, "C_Q_MHz": {"r²SCAN": 7.35, "LAK": 7.0, "HSE06": 7.54}, "η": {"r²SCAN": 0.45, "LAK": 0.55, "HSE06": 0.43}}, {"nucleus": "⁶⁷Zn of atom 49", "is": "the most changed metal within 4 Å", "neighbours": "O at 1.81, 1.91 and 1.94 Å; nearest metal Zn at 2.97 Å", "from_the_defect_Å": 2.58, "in_the_perfect_film": "O at 1.91, 1.94, 2.05 and 2.06 Å; nearest metal Ga at 3.02 Å", "moved_from_there_Å": 0.88, "in_the_perfect_film_in_r²SCAN": {"C_Q_MHz": -18.9, "η": 0.63}, "C_Q_MHz": {"r²SCAN": 47.6, "LAK": 48.3, "HSE06": 49.0}, "η": {"r²SCAN": 0.77, "LAK": 0.74, "HSE06": 0.82}}], "other_atoms_within_4_Å": {"columns": "the atom (and its neighbours), its distance from the defect in Å, C_Q in MHz in the perfect film in r²SCAN, the same here in r²SCAN, LAK and HSE06, and η here in r²SCAN", "rows": ["O 110 (In2Zn) 1.70 5.61 -3.40 -3.07 -3.64 0.72", "Ga 29 (4 O) 2.46 14.7 -13.9 -13.9 -14.6 0.21", "Ga 41 (4 O) 2.51 -5.2 16.1 16.3 16.9 0.62", "In 11 (5 O) 2.95 -317 -223 -222 -236 0.25", "O 155 (InGaZn, was In2GaZn) 3.03 -2.19 3.86 3.40 4.06 0.86", "O 161 (In2Ga) 3.11 4.91 5.00 4.47 5.25 0.37", "O 93 (InGaZn) 3.20 5.52 4.54 4.19 4.77 0.66", "In 9 (5 O) 3.21 -209 128 126 137 0.87", "O 109 (In2Ga) 3.22 5.12 5.17 4.73 5.47 0.71", "O 102 (InGa2) 3.37 5.39 5.28 4.72 5.52 0.43", "O 96 (Ga2Zn) 3.45 5.05 4.97 4.54 5.15 0.68", "O 99 (InGaZn) 3.52 5.48 5.29 4.77 5.56 0.21", "O 101 (InGa2) 3.64 4.80 4.86 4.54 5.03 0.52", "O 98 (InGa2) 3.86 5.31 5.35 4.87 5.58 0.34", "O 126 (In2GaZn) 3.92 -1.95 -2.58 -2.32 -2.78 0.35", "Ga 24 (4 O) 3.98 7.7 7.9 7.8 8.3 0.21"]}, "run_times": ["r²SCAN ground state, with core levels and field gradients, in VASP, 2 runs (168 to 169 atoms): 722 to 758 s each on 16 vCPUs (Intel Xeon).", "LAK ground state, with core levels and field gradients, in VASP (169 atoms): 924 s on 16 vCPUs (Intel Xeon).", "HSE06 ground state, with core levels and field gradients, in VASP (169 atoms): 4,686 s on 16 vCPUs (AMD EPYC)."]}